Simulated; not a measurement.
{"formula": "BaRhO3", "space_group": "P6_3/mmc", "property": "electron–phonon coupling and superconductivity", "method": {"name": "An attempt at harmonic phonons and their coupling to the electrons by linear response in r²SCAN, without spin–orbit coupling", "program": "dft", "known_error": "In our tests, several metals that have been made had an imaginary phonon in PBEsol, and of the 48 that didn't, three had one in r²SCAN."}, "notes": ["The run wasn't on the structure given, but on the one to which it relaxes again in r²SCAN without moments.", "The remaining notes are on the crystal's structure and ground state.", "A real form can lie above another if it is made at high pressure or temperature. DFT can also misrank two forms, as r²SCAN puts rutile above anatase, and hcp Co above bcc.", "Without a U, r²SCAN can turn an insulating oxide or halide with moments into a metal.", "r²SCAN can give a metal moments that are too large, or that the real one lacks, and can choose the wrong order."], "caution": "The crystal's structure or ground state is in some doubt; see the notes after the results.", "values": {"electron_phonon_coupling_lambda": null, "superconducting_temperature_K": null}, "structure": {"cell": {"a": 5.747, "c": 9.636}, "sites": [["Ba", "2a", 0, 0, 0], ["Ba", "2c", "1/3", "2/3", 0.25], ["Rh", "4f", "1/3", "2/3", 0.6138], ["O", "6g", 0.5, 0, 0], ["O", "6h", 0.8177, 0.6354, 0.25]], "relaxed_in": "r²SCAN", "starting_structure": "a measured one from the Crystallography Open Database"}, "ground_state": {"method": "r²SCAN", "program": "dft", "energy_above_hull_meV_per_atom": 15, "magnetic_order": "ferromagnetic"}, "notes_on_the_results": {"notes": ["No value is given. The ground state has moments, which a run in PBEsol didn't keep, and this calculation is of the crystal without them.", "In r²SCAN it has an imaginary harmonic phonon, of 8.9i meV at Γ. The crystal may distort, or be held by its atoms' own motion, or the functional may be wrong. In that phonon, O has 100% of the atoms' mean square displacement. That displacement is 100% in the plane of a and b. Of the mean square motion between O and its nearest neighbours (Rh), nearly all is across the bonds.", "The remaining notes are on the crystal's structure and ground state.", "The crystal lies 15 meV per atom above another structure of this formula, one from our own calculations in space group Pnma.", "The Rh ions lie on a symmetry axis and, by a rough count from the net moment, may have their d level partly filled. Uniform strains that split it led to no clearly lower state, but no run started from a Jahn–Teller distortion that alternates from ion to ion. So r²SCAN could have missed a gap that needs such a distortion, or an order of the orbitals or charges.", "The ground state leaves out spin–orbit coupling, which is strong on Rh, and can change or remove the moments, and with them the order and any gap."]}, "run_times": {"this_property": ["r²SCAN single point (20 atoms, 48 k-points): 13 s on 4 vCPUs (Intel Xeon).", "r²SCAN single point (20 atoms, 405 k-points): 8 s on 16 vCPUs (AMD EPYC).", "r²SCAN relaxation (20 atoms, 196 k-points, 5 steps): 20 s on 16 vCPUs (Intel Xeon).", "r²SCAN DFPT electron–phonon coupling with its ground state, Boltzmann resistivity and Eliashberg equations, stopped early after an imaginary phonon (20 atoms, 6×6×6 k-mesh, 2×2×2 q-mesh): 7.2 min on 60 vCPUs (AMD EPYC).", "Together these used 7.3 vCPU-hours."]}}